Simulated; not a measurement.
{"formula": "Na3BaSr2Sb2As", "space_group": "Amm2", "property": "spin–orbit splittings at the band edges", "method": {"name": "r²SCAN with spin–orbit coupling", "program": "dft", "known_error": "In our tests on 11 semiconductors with no atom heavier than tellurium, r²SCAN's split-off energies were typically 5% under the measured ones (in Carrier and Wei, arXiv:cond-mat/0403409), while its gaps are usually too narrow, and its spin splittings have had only one test against measurement (Sakano et al., arXiv:1205.3005)."}, "notes": ["The bands, and so the gap, were made self-consistent with spin–orbit coupling, with no atom moved.", "The remaining notes are on the crystal's structure and ground state.", "The gap in r²SCAN+rVV10 is typically 20 to 30% too narrow, by our tests."], "caution": "Some of these results are doubtful; see the notes after them.", "values": {"r²SCAN_gap_without_the_coupling_eV": 1.42, "r²SCAN_gap_with_the_coupling_eV": 1.34, "valence_top_at": "Γ", "conduction_bottom_at": "Γ", "valence_spin_splitting_meV": 0, "valence_spin_splitting_coefficient_α_eV_Å": 0.16, "conduction_spin_splitting_meV": 0, "conduction_spin_splitting_coefficient_α_eV_Å": "under 0.05"}, "structure": {"cell": {"a": 4.828, "b": 14.314, "c": 8.109}, "sites": [["Na", "2a", 0, 0, 0], ["Na", "4d", 0, 0.1173, 0.3503], ["Ba", "2b", 0.5, 0, 0.6416], ["Sr", "4e", 0.5, 0.2006, 0.0358], ["Sb", "4d", 0, 0.1715, 0.7377], ["As", "2b", 0.5, 0, 0.2261]], "relaxed_in": "r²SCAN+rVV10", "starting_structure": "a calculated one from the Open Quantum Materials Database"}, "ground_state": {"method": "r²SCAN+rVV10", "program": "dft", "energy_above_hull_meV_per_atom": 16, "magnetic_order": "none"}, "notes_on_the_results": {"notes": ["Without the coupling, the valence edge at Γ has three levels within 327 meV. With it, the second pair of levels there lies 243 meV lower than the first, and the third 513 meV lower. The closest fit to one threefold level has a split-off energy of 323 meV. That doesn't count as a value, since levels so far apart may be unrelated, and fit by chance.", "Without the coupling, the conduction edge isn't a threefold level that lies clear of the other bands, so it gets no split-off energy.", "Spins at the valence edge: the band's two branches lie within 1 meV of each other. Near Γ they part by 2αk, with a linear coefficient α of 0.16 eV Å along [1 0 0] and next to nothing across it. The spins keep mostly to one axis, along [0 1 0]. Their component along it makes up 97% of their squared length, with each direction of k weighted by its splitting squared. Rashba's pattern makes up 67% of the spins' squared length, with the same weights.", "Spins at the conduction edge: the band's two branches lie within 1 meV of each other. Near Γ they have no splitting that is linear in k, or one with a coefficient under 0.05 eV Å. The fit gives about 0.016, which is too small to be resolved here."]}, "run_times": {"this_property": ["r²SCAN single point, 2 runs (9 atoms): 11 s (144 k-points) and 12 s (45 k-points) on 4 vCPUs.", "r²SCAN single point with band energies, 2 runs (9 atoms, 45 k-points): 6 s (bands at 4 k-points) and 14 s (bands at 64 k-points) on 4 vCPUs (AMD EPYC).", "r²SCAN+SOC single point with band energies (9 atoms, 45 k-points, with a search for the band edges over many further k-points): 55 s on 16 vCPUs (Intel Xeon).", "Together these used 18 vCPU-minutes."]}}